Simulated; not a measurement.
{"title": "On bare hexagonal La₂O₃(0001), one La atom takes 1 tfac", "sort": "removal by an acid", "process": "A model of a step in thermal atomic layer etching. Materials and reagents are varied systematically, so this pair needn't be a known or workable etch.", "surface": "bare hexagonal La₂O₃(0001). The reacting atom is one of the top La atoms, chosen for its low coordination. It starts with 6 O as neighbours.", "notation": "Each energy is that of its equation's right side less the left, so it's negative where energy is released. What isn't in square brackets is a gas. tfac is trifluoroacetylacetonate.", "series": [{"series": "On oxides, a metal atom takes 1 tfac", "what_changes": "the surface", "here": "bare hexagonal La₂O₃(0001)"}, {"series": "On bare hexagonal La₂O₃(0001), one La atom takes 1 of an anionic ligand", "what_changes": "the ligand", "here": "tfac"}, {"series": "On bare hexagonal La₂O₃(0001), one La atom takes one tfac after another", "what_changes": "their number", "here": 1}], "method": {"slab": "The slab was cut from the bulk crystal, with 2 layers of five planes, of which the lowest is held. Its back is bare and relaxed. For this record DFT relaxed all but the 45 held atoms of the slab's 90 (La₃₆O₅₄), in a periodic cell of 11.79 by 11.79 Å at 120° (1.20 nm²) that is 30 Å high.", "dft": "Plane-wave PAW DFT in our DFT code, with a cutoff of 570 eV (around which the plane waves fade out), a 2×2 mesh of k-points shifted from Γ by 0.5 and 0.5 of a step, Gaussian smearing of 0.02 eV and a dipole correction. Each gas is one molecule in a box, at the same cutoff. Structures were converged on r²SCAN+rVV10's own forces, to 0.03 eV/Å unless a doubt says otherwise, by our optimiser, in which a learned potential only chooses the next point. Each energy is then a single point with a search for lower electronic states, magnetic ones included. The values in HSE06-D3(BJ), rev-vdW-DF2, RPBE and ωB97M-V are such single points on r²SCAN+rVV10's structures, and not those methods' own minima or saddles. RPBE has no dispersion term, so can put a state that dispersion binds, as it does a large adsorbed molecule, far too high. VASP 6.6.1 repeated r²SCAN+rVV10's single points, with its own PAW datasets and a cutoff of 600 eV.", "search": "Each changed surface was searched with the potential PET-MAD-S 1.6, learned from r²SCAN without spin, with D3(BJ) added, in 432 relaxations from random starts, short hot dynamics, ligands placed anew, hops of anions and hops of protons. Only forms in which every ligand is whole and bonded to the reacting atom, and no other metal atom has moved by over 1.6 Å, were counted. Those counts include a deeper search, from new starts and with more moves of anions, for the surface with 1 tfac on its La atom and 1 H on its O atoms. Molecules' shapes and spins were searched with the learned potential OrbMol-v2. DFT relaxed the lowest one or few of each, and its own lowest is given. A lower form may exist."}, "known_errors": ["This sort missed our check against whether acetylacetone etches oxide powders continuously, a little or not at all, which tests only an order. Over 9 cases, the energy of an atom's whole removal from one flat face in r²SCAN+rVV10 put 7 of 20 like pairs (35%) in the measured order, where the mark was 75% and chance gives 50%. So these energies alone don't tell which oxides an acid etches. No other acid was tested. Split afterwards, 4 of 6 pairs of one valence were right, but only 3 of the other 14. The likely reason is that these energies lack the entropy of the gas that is used up, and so favour a metal that takes more ligands.", "A search with twice the effort and another seed led DFT to a form of one of the changed surfaces over 0.1 eV lower in 11 of 46 repeated cases (by up to 1.33 eV). Those repeats were made without any deeper search. On halides, slabs with 1.5 to 2.1 times the atoms changed 12 cases' energies by 0.076 eV on average (2.1% of their mean size), and by at most 0.22. VASP, on the same structures and where it found the same total moments, changed 26 cases' energies by 0.035 eV on average (1.3% of their mean size), and by at most 0.18. A finer k-mesh changed 24 cases' energies by 0.007 eV on average (0.2% of their mean size), and by at most 0.08.", "With two or more ligands on the atom, one search alone can miss a far lower form. ", "Molecules and crystals passed our check of the changes between like cases, against measured or tabulated enthalpies, which include the vibrations that these energies lack. r²SCAN+rVV10's mean errors, with their shares of the enthalpies' mean size, were 0.17 eV (5%) for 19 sublimations of halides, 0.10 eV (9%) for 13 gaseous dimers and adducts, 0.31 eV (33%) for 9 gas reactions that each exchange two to four F for Cl (half of it from InF₃ alone) and 0.33 eV (35%) for 4 reactions that form gaseous acetylacetonates. In the first two groups its values mostly lie above the enthalpies. On r²SCAN+rVV10's structures the four shares were 4, 8, 50 and 52% in HSE06-D3(BJ); 11, 10, 39 and 46% in rev-vdW-DF2; 43, 42, 41 and 53% in RPBE; 4, 5, 35 and 24% in ωB97M-V.", "Energies are electronic ones, extrapolated to no smearing, with no zero-point, thermal or entropy terms and no spin–orbit coupling. They hold for this slab and coverage, and the slab's size wasn't varied for this case.", "These are differences between minima. No barrier was calculated, nor any decomposition of the ligands, and each gas is the one written molecule, though some would condense or form larger ones."], "values": [{"quantity": "energy to take up the last ligand from its acid", "definition": "[the starting surface] + Htfac → [the surface with 1 tfac on its La atom and 1 H on its O atoms]", "eV": {"r²SCAN+rVV10": -2.12, "HSE06-D3(BJ)": -2.2, "rev-vdW-DF2": -1.75, "RPBE": -0.64, "ωB97M-V": -2.2, "r²SCAN+rVV10 in VASP": -2.12}, "agreement": "The 4 methods with dispersion agree on the sign, and span 0.45 eV, or 21% of r²SCAN+rVV10's value. RPBE, without dispersion, has the same sign as r²SCAN+rVV10."}], "states": {"about": "All of these are r²SCAN+rVV10's, unless a key names another method. An atom's number is its place in the cell, and a bonded neighbour is any atom within about 1.3 times the sum of the covalent radii. A slab's gap and edges are those of the whole thin slab at its k-points, surface states and underside included, so they aren't the material's own. Those points omit Γ, so they can overstate even the slab's gap, and serve only to compare states. The dipole is the whole cell's, and is positive where its positive end is on top. Numbers differ from state to state. Positions are those of the reacting atom, its ligands and their bonded neighbours, or of the atoms around a vacancy, with the vacuum along +z.", "each": [{"state": "the starting surface", "formula": "La₃₆O₅₄", "bonded_neighbours_Å": {"La78": "O87 2.35, O90 2.35, O86 2.35, O69 2.72, O70 2.72, O72 2.72"}, "bonds_that_tie_it_to_the_surface_Å": {"La78": [2.35, 2.35, 2.35, 2.72, 2.72, 2.72]}, "bader_charges_e": {"La78": 2.09}, "gap_eV": {"r²SCAN+rVV10": 4.45, "HSE06-D3(BJ)": 5.39}, "band_edges_from_the_vacuum_eV": {"r²SCAN+rVV10": {"highest_filled": -5.74, "lowest_empty": -1.29}, "HSE06-D3(BJ)": {"highest_filled": -6.37, "lowest_empty": -0.98}}, "dipole_e_Å": 0.01, "positions_Å": "O69 0.00 6.80 14.16; O70 1.96 10.20 14.16; O72 3.92 6.80 14.16; La78 1.96 7.94 15.67; O86 1.96 5.67 16.27; O87 0.00 9.07 16.27; O90 3.92 9.07 16.27"}, {"state": "the surface with 1 tfac on its La atom and 1 H on its O atoms", "formula": "La₃₆C₅H₅O₅₆F₃", "other_starts_relaxed_by_dft_lie_higher_by_eV": [0.0, 0.0, 0.04], "bonded_neighbours_Å": {"La78": "O90 2.31, O86 2.32, O87 2.37, O72 2.68, O91 2.74, O69 2.87, O70 2.88", "H105": "O82 0.97"}, "bonds_that_tie_it_to_the_surface_Å": {"La78": [2.31, 2.32, 2.37, 2.68, 2.87, 2.88]}, "ligands'_bonds_to_metal_atoms_Å": ["tfac: O91–La74 2.73, O91–La75 2.84, O91–La78 2.74, O100–La74 2.59"], "rise_from_its_starting_place_Å": -0.02, "bader_charges_e": {"La78": 2.1, "O91": -1.25, "O100": -1.25, "sum over the ligands": -0.87}, "gap_eV": {"r²SCAN+rVV10": 2.69, "HSE06-D3(BJ)": 3.68}, "band_edges_from_the_vacuum_eV": {"r²SCAN+rVV10": {"highest_filled": -5.2, "lowest_empty": -2.51}, "HSE06-D3(BJ)": {"highest_filled": -5.81, "lowest_empty": -2.13}}, "dipole_e_Å": 0.33, "positions_Å": "O69 -0.04 6.54 14.17; O70 2.23 10.35 14.14; O72 4.00 6.91 14.16; La74 -0.02 4.72 15.86; La75 -2.02 7.91 15.65; La78 2.01 7.91 15.65; O82 0.00 2.22 16.67; O86 2.11 5.64 16.10; O87 0.00 9.14 15.44; O90 3.89 9.05 16.36; O91 0.06 7.01 17.36; C92 -0.09 7.24 18.59; C93 -0.12 8.75 18.89; F94 -1.19 9.31 18.27; F95 -0.18 9.08 20.18; F96 0.98 9.35 18.37; C97 -0.24 6.36 19.64; C98 -0.24 4.95 19.51; C99 -0.42 4.12 20.75; O100 -0.09 4.34 18.43; H101 -0.37 6.78 20.63; H102 -1.34 3.54 20.65; H103 -0.46 4.71 21.66; H104 0.40 3.40 20.82; H105 -0.02 2.50 17.60"}, {"state": "Htfac", "formula": "C₅H₅O₂F₃", "bonded_neighbours_Å": {"H1": "O11 1.02"}, "bader_charges_e": {"H1": 0.65, "O11": -1.19}}]}, "run_times": ["r²SCAN+rVV10 relaxation in our DFT code, with the learned potential PET-MAD choosing the steps, 5 runs (90 to 105 atoms): 78 to 436 s each on 16 vCPUs (AMD EPYC).", "r²SCAN+rVV10 single point in our DFT code, with a search for lower electronic states, 5 runs (90 to 105 atoms): 175 to 704 s each on 16 vCPUs (AMD EPYC, Intel Xeon).", "search for low forms with the learned potential PET-MAD and D3(BJ), 4 runs (92 to 105 atoms): 1,403 to 3,362 s each on 16 vCPUs (AMD EPYC).", "search for low forms with the learned potential PET-MAD and D3(BJ) (90 atoms): 1,950 s on 32 vCPUs (AMD EPYC).", "rev-vdW-DF2 single point in our DFT code, with a search for lower electronic states, 2 runs (90 to 105 atoms): 117 to 190 s each on 16 vCPUs (AMD EPYC).", "RPBE single point in our DFT code, with a search for lower electronic states, 2 runs (90 to 105 atoms): 113 to 170 s each on 16 vCPUs (AMD EPYC).", "HSE06-D3(BJ) single point in our DFT code, with a search for lower electronic states (90 atoms): 36 s on one H200.", "ωB97M-V single point in our DFT code, with a search for lower electronic states (90 atoms): 90 s on one H200.", "HSE06-D3(BJ) single point in our DFT code, with a search for lower electronic states (105 atoms): 31 s on one H100.", "ωB97M-V single point in our DFT code, with a search for lower electronic states (105 atoms): 110 s on one H100.", "search for a molecule's low forms with the learned potential OrbMol-v2 (15 atoms): 101 s on 8 vCPUs (AMD EPYC).", "r²SCAN+rVV10 relaxation of a molecule in our DFT code, with the learned potential OrbMol-v2 choosing the steps (15 atoms): 47 s on 16 vCPUs (AMD EPYC).", "r²SCAN+rVV10 single point of a molecule in our DFT code, with a search for lower electronic states (15 atoms): 43 s on 16 vCPUs (AMD EPYC).", "rev-vdW-DF2 single point of a molecule in our DFT code, with a search for lower electronic states (15 atoms): 20 s on 16 vCPUs (AMD EPYC).", "RPBE single point of a molecule in our DFT code, with a search for lower electronic states (15 atoms): 10 s on 16 vCPUs (AMD EPYC).", "HSE06-D3(BJ) single point of a molecule in our DFT code, with a search for lower electronic states (15 atoms): 19 s on one H200.", "ωB97M-V single point of a molecule in our DFT code, with a search for lower electronic states (15 atoms): 22 s on one H200."]}